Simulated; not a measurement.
{"formula": "MoCrP2", "space_group": "P6_3/mmc", "property": "orbital make-up of the electronic states", "method": {"name": "r²SCAN, with Löwdin's projections of the states", "program": "our DFT code", "known_error": "In our tests on 61 crystals, our DFT code and VASP agreed within 0.05 eV on a centre and 1 point on a share nine times in ten, but another choice of orbitals often changes a share by 10 to 60% of itself, and typically moves a centre by 0.1 eV, or by 0.3 for an early metal's d and 0.7 for a metal's p."}, "notes": ["Our DFT code projects the states on free atoms' orbitals, made orthogonal by Löwdin's method, and our own script averages over energy, so counts and shares are approximate.", "A shell's centre is the mean energy of the middle 80% of its filled states, over all its element's atoms, and its marks are the means around their 10% and 90% points. Its count includes its share of the bonds, so a formally empty shell has one too.", "Energies are from the Fermi level, and states are counted down to −17 eV. A shell may have gaps between its marks, so its centre is a mean and needn't be a level. Weight in a distant band can pull a mark far out, and the centre too.", "Densities of states are of both spins, and are converged to about 5%, except beside narrow peaks and in dips. Those at the Fermi level are averaged over about 0.1 eV, so beside a steep edge they take in its tail.", "The rest of the states lies in shells that aren't named, such as most elements' outer s, or in no orbital, as between the atoms. Most metals' empty p shells aren't projected on, so their neighbours' counts and shares take in part of that weight.", "The remaining notes are on the crystal's structure and ground state.", "r²SCAN puts the magnetic metals Cr, Fe and Co too low in energy beside many of their compounds, so one that has been made can seem unstable, most of all where that element is among its competing phases.", "A non-collinear magnetic order, of which none was calculated, may be lower.", "r²SCAN can give a metal moments that are too large, or that the real one lacks, and can choose the wrong order."], "caution": "The crystal's structure or ground state is in some doubt; see the notes after the results.", "structure": {"cell": {"a": 3.306, "c": 12.125}, "sites": [["Mo", "2b", 0, 0, 0.25], ["Cr", "2a", 0, 0, 0], ["P", "4f", "1/3", "2/3", 0.1224]], "relaxed_in": "r²SCAN", "starting_structure": "a calculated one, made by putting other elements into a structure from the Materials Project or the Crystallography Open Database and relaxing it with the learned potential PET-OMat"}, "values": {"filled_shells": {"Mo 4d": {"electrons_per_atom": 5.4, "centre_eV": -3.49, "lower_mark_eV": -8.0, "upper_mark_eV": -1.0}, "Cr 3d": {"electrons_per_atom": 5.1, "centre_eV": -2.6, "lower_mark_eV": -6.0, "upper_mark_eV": -0.6}, "P 3p": {"electrons_per_atom": 3.6, "centre_eV": -4.55, "lower_mark_eV": -6.7, "upper_mark_eV": -2.1}}, "states_at_the_fermi_level_per_eV_per_atom": 0.31, "mean_states_per_eV_per_atom_in_ranges_from_the_fermi_level": {"−1.5 to 0 eV": 0.45, "−0.3 to 0 eV": 0.33, "0 to 0.3 eV": 0.44, "0 to 1.5 eV": 0.59}, "shares_at_the_fermi_level_percent": {"Cr 3d": 45, "Mo 4d": 34, "P 3p": 15, "the rest": 7}, "states_at_the_fermi_level_per_eV_per_atom_of_its_element": {"Mo 4d": 0.42, "Cr 3d": 0.56, "P 3p": 0.093}}, "ground_state": {"method": "r²SCAN", "program": "our DFT code", "energy_above_hull_meV_per_atom": 14, "magnetic_order": "antiferromagnetic"}, "notes_on_the_results": {"notes": ["Within 1.5 eV of the Fermi level the density of states, per eV and atom and averaged over about 0.1 eV, is highest (0.93) at +1.20 eV. Within 1.5 eV of the Fermi level it is lowest (0.27) at −0.10 eV.", "The remaining notes are on the crystal's structure and ground state.", "In its magnetic order, a distortion strains the crystal by up to 0.4% and shifts atoms by up to 0.06 Å, which is averaged out in the structure that is given."]}, "run_times": {"this_property": ["Our DFT code, r²SCAN single point with density of states (32 atoms, 108 k-points, 720-point k-mesh for the density of states, spin-polarised): 2.7 min on 16 vCPUs (AMD EPYC)."]}}